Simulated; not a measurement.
{"formula": "CsTl2AcCl6", "space_group": "R3", "property": "orbital make-up of the electronic states", "method": {"name": "r²SCAN+rVV10, with Löwdin's projections of the states", "program": "our DFT code", "known_error": "In our tests on 61 crystals, our DFT code and VASP agreed within 0.05 eV on a centre and 1 point on a share nine times in ten, but another choice of orbitals often changes a share by 10 to 60% of itself, and typically moves a centre by 0.1 eV, or by 0.3 for an early metal's d and 0.7 for a metal's p."}, "notes": ["Our DFT code projects the states on free atoms' orbitals, made orthogonal by Löwdin's method, and our own script averages over energy, so counts and shares are approximate.", "A shell's centre is the mean energy of the middle 80% of its filled states, over all its element's atoms, and its marks are the means around their 10% and 90% points. Its count includes its share of the bonds, so a formally empty shell has one too.", "Energies are from the valence-band top, and states are counted down to −12 eV, or −17 for Cs 5p, Tl 6s, Tl 6p, Ac 6d and Cl 3p. A shell may have gaps between its marks, so its centre is a mean and needn't be a level. Weight in a distant band can pull a mark far out, and the centre too.", "The shares of the highest filled and the lowest empty state are means over any states that are degenerate with them. Those within 0.3 eV can differ, since a flatter band nearby can outweigh that state.", "The rest of the states lies in shells that aren't named, such as most elements' outer s, or in no orbital, as between the atoms. Most metals' empty p shells aren't projected on, so their neighbours' counts and shares take in part of that weight.", "The empty d shell of Cs isn't projected on, so the other atoms' shares take in part of that weight.", "The d shell of Ac is wide enough to take in part of the neighbours' states, so its weight in the filled states can be too high.", "The f shell of Ac is empty in the free atom, so its count is mixed in from other states, and its weight in the filled states depends much on the projection.", "These states are calculated without spin–orbit coupling, which would split Cs 5p and Tl 6p.", "The remaining notes are on the crystal's structure and ground state.", "Without spin–orbit coupling, the gap in r²SCAN+rVV10 of a halide of Tl or Pb is typically about 10% too narrow.", "With spin–orbit coupling a gap in r²SCAN+rVV10 is usually too narrow, so it needn't be nearer the real one than the gap without."], "caution": "The crystal's structure or ground state is in some doubt; see the notes after the results.", "values": {"filled_shells": {"Cs 5p": {"electrons_per_atom": 6.0, "centre_eV": -6.51, "lower_mark_eV": -6.6, "upper_mark_eV": -6.2}, "Tl 6s": {"electrons_per_atom": 1.9, "centre_eV": -2.82, "lower_mark_eV": -4.2, "upper_mark_eV": -0.2}, "Tl 6p": {"electrons_per_atom": 0.7, "centre_eV": null, "lower_mark_eV": null, "upper_mark_eV": -1.3}, "Ac 6d": {"electrons_per_atom": 1.5, "centre_eV": null, "lower_mark_eV": null, "upper_mark_eV": -1.4}, "Ac 5f": {"electrons_per_atom": 0.4, "centre_eV": -1.57, "lower_mark_eV": -3.4, "upper_mark_eV": -0.7}, "Cl 3p": {"electrons_per_atom": 5.5, "centre_eV": -1.6, "lower_mark_eV": -2.7, "upper_mark_eV": -0.8}}, "shares_within_0.3_eV_of_the_valence_band_top_percent": {"Cl 3p": 60, "Tl 6s": 34, "Ac 6d": 2, "Tl 6p": 2, "Ac 5f": 1, "the rest": 1}, "shares_within_0.3_eV_of_the_conduction_band_bottom_percent": {"Tl 6p": 66, "Cl 3p": 6, "Ac 6d": 6, "Ac 5f": 2, "Tl 6s": 1, "the rest": 20}, "shares_of_the_highest_filled_state_percent": {"Cl 3p": 56, "Tl 6s": 37, "Tl 6p": 2, "Ac 6d": 2, "Ac 5f": 1, "the rest": 1}, "shares_of_the_lowest_empty_state_percent": {"Tl 6p": 66, "Cl 3p": 6, "Ac 6d": 3, "Ac 5f": 2, "the rest": 23}}, "structure": {"cell": {"a": 8.202, "c": 18.817}, "sites": [["Cs", "3a", 0, 0, 0], ["Tl", "3a", 0, 0, 0.2324], ["Tl", "3a", 0, 0, 0.7521], ["Ac", "3a", 0, 0, 0.5276], ["Cl", "9b", 0.0458, 0.7151, 0.1266], ["Cl", "9b", 0.0917, 0.3893, 0.298]], "relaxed_in": "r²SCAN+rVV10", "starting_structure": "a calculated one from the Alexandria database"}, "ground_state": {"method": "r²SCAN+rVV10", "program": "our DFT code", "energy_above_hull_meV_per_atom": 94, "magnetic_order": "none"}, "notes_on_the_results": {"notes": ["Part of Tl 6p lies far down, among the s bands, which pull its lower mark down to −14.3 eV, and can pull its centre too, which comes out at −4.12 eV, so neither is given as a value.", "Part of Ac 6d lies far down, among the s bands, which pull its lower mark down to −13.8 eV, and can pull its centre too, which comes out at −4.33 eV, so neither is given as a value.", "The highest energy at which Cs 5p holds most of the states is −6.46 eV, and the next band begins 2.05 eV above that.", "The remaining notes are on the crystal's structure and ground state.", "The crystal's relaxation moved far from the starting structure."]}, "run_times": {"this_property": ["Our DFT code, r²SCAN+rVV10 single point with density of states (10 atoms, 4×4×4 k-mesh, 9×9×9 k-mesh for the density of states): 62 s on 16 vCPUs (Intel Xeon)."]}}